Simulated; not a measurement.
{"formula": "Sr3Fe2O5Br2", "space_group": "I4/mmm", "property": "electric field gradients and quadrupole couplings", "method": {"name": "r²SCAN+U+rVV10 (U = 2.5 eV on Fe)", "program": "dft", "known_error": "In our tests on 74 crystals, none a known magnet or with a U, 83 quadrupole couplings lay typically 10% from the measured ones, but small ones can be far off, and in four salts with nearly degenerate d orbitals Fe's Mössbauer splittings were mostly 1.6 to 3 times too large."}, "notes": ["The gradients are for atoms at rest. Vzz is the tensor's principal value of largest size. A coupling is the size of eQVzz/h, for the isotope's tabulated quadrupole moment Q (Stone, IAEA, INDC(NDS)-0833, 2021). A site's number counts its element's sites in the structure's order.", "The gradients are those of the magnetic state, whose order, uneven filling of the orbitals or slight distortion can give a site a gradient or an asymmetry that the structure's symmetry forbids. Where it makes a site's atoms differ, the largest is given. An NQR line leaves out the hyperfine field of that order, which would split it.", "The remaining notes are on the crystal's structure and ground state.", "In our tests on oxides, the gap in r²SCAN with a U missed measured ones by 0.5 eV on average, and was about as often too wide as too narrow.", "r²SCAN+U+rVV10 can choose the wrong magnetic order, or give one to a crystal that really has none."], "values": {"sites": {"Sr1": {"Vzz_1e21_V_per_m2": 0.25, "asymmetry": 0.01, "isotope": "87Sr", "quadrupole_coupling_size_MHz": 1.87, "highest_NQR_line_MHz": 0.312}, "Sr2": {"Vzz_1e21_V_per_m2": 0.82, "asymmetry": 0.0, "isotope": "87Sr", "quadrupole_coupling_size_MHz": 6.03, "highest_NQR_line_MHz": 1.0}, "Fe": {"Vzz_1e21_V_per_m2": 5.38, "asymmetry": 0.0}, "O1": {"Vzz_1e21_V_per_m2": 5.44, "asymmetry": 0.0, "isotope": "17O", "quadrupole_coupling_size_MHz": 3.37, "highest_NQR_line_MHz": 1.01}, "O2": {"Vzz_1e21_V_per_m2": 5.5, "asymmetry": 0.68, "isotope": "17O", "quadrupole_coupling_size_MHz": 3.4, "highest_NQR_line_MHz": 0.95}, "Br": {"Vzz_1e21_V_per_m2": 2.86, "asymmetry": 0.0, "Vzz_axis": "along c (towards a neighbouring Fe)", "isotope": "79Br", "quadrupole_coupling_size_MHz": 21.4, "highest_NQR_line_MHz": 10.7}}}, "structure": {"cell": {"a": 3.956, "c": 25.349}, "sites": [["Sr", "2a", 0, 0, 0], ["Sr", "4e", 0, 0, 0.1457], ["Fe", "4e", 0, 0, 0.4261], ["O", "2b", 0, 0, 0.5], ["O", "8g", 0, 0.5, 0.0836], ["Br", "4e", 0, 0, 0.3]], "relaxed_in": "r²SCAN+U+rVV10 (U = 2.5 eV on Fe)", "starting_structure": "a measured one from the Crystallography Open Database"}, "ground_state": {"method": "r²SCAN+U+rVV10", "program": "dft", "energy_above_hull_meV_per_atom": 0, "magnetic_order": "antiferromagnetic"}, "notes_on_the_results": {"notes": ["By Löwdin's projections, Br's p orbital along the axis of Vzz holds 1.80 electrons, and the two across it 1.79 each on average. These counts move charge from anions to cations, so they compare only between sites with like neighbours, and to about 0.03 electron. In our tests an imbalance of under 0.2 electron followed the gradient poorly."]}, "run_times": {"this_property": ["r²SCAN+U+rVV10 single point with electric field gradients (24 atoms, 100 k-points, spin-polarised): 22 s on 16 vCPUs (AMD EPYC).", "r²SCAN+U+rVV10 single point (24 atoms, 100 k-points, spin-polarised): 27 s on 16 vCPUs (AMD EPYC).", "Together these used 13 vCPU-minutes."]}}